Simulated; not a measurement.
{"formula": "ScHf4Zn5", "space_group": "P4/mmm", "property": "electric field gradients and quadrupole couplings", "method": {"name": "r²SCAN", "program": "dft", "known_error": "In our tests on 74 crystals, 83 quadrupole couplings of various elements lay typically 10% from the measured ones, and within 25% four times in five, though small ones can be far off."}, "notes": ["The gradients are for atoms at rest. Vzz is the tensor's principal value of largest size. A coupling is the size of eQVzz/h, for the isotope's tabulated quadrupole moment Q (Stone, IAEA, INDC(NDS)-0833, 2021). A site's number counts its element's sites in the structure's order.", "Spin–orbit coupling is left out, which can move the gradients at and beside Hf. In our tests it moved some heavy elements' by next to nothing, and Bi's in Bi₂Se₃ by over half."], "values": {"sites": {"Sc": {"Vzz_1e21_V_per_m2": -1.33, "asymmetry": 0.0, "Vzz_axis": "along c", "isotope": "45Sc", "quadrupole_coupling_size_MHz": 7.06, "highest_NQR_line_MHz": 1.51}, "Hf1": {"Vzz_1e21_V_per_m2": 3.24, "asymmetry": 0.0, "isotope": "177Hf", "quadrupole_coupling_size_MHz": 264, "highest_NQR_line_MHz": 56.5}, "Hf2": {"Vzz_1e21_V_per_m2": -0.23, "asymmetry": 0.0, "isotope": "177Hf", "quadrupole_coupling_size_MHz": 18.5, "highest_NQR_line_MHz": 3.97}, "Zn1": {"Vzz_1e21_V_per_m2": -0.06, "asymmetry": 0.0, "isotope": "67Zn", "quadrupole_coupling_size_MHz": 0.182, "highest_NQR_line_MHz": 0.055}, "Zn2": {"Vzz_1e21_V_per_m2": 0.07, "asymmetry": 0.0, "isotope": "67Zn", "quadrupole_coupling_size_MHz": 0.221, "highest_NQR_line_MHz": 0.066}, "Zn3": {"Vzz_1e21_V_per_m2": -0.05, "asymmetry": 0.0, "isotope": "67Zn", "quadrupole_coupling_size_MHz": 0.148, "highest_NQR_line_MHz": 0.044}}}, "structure": {"cell": {"a": 3.284, "c": 16.478}, "sites": [["Sc", "1a", 0, 0, 0], ["Hf", "2g", 0, 0, 0.2015], ["Hf", "2g", 0, 0, 0.4007], ["Zn", "1d", 0.5, 0.5, 0.5], ["Zn", "2h", 0.5, 0.5, 0.1015], ["Zn", "2h", 0.5, 0.5, 0.3013]], "relaxed_in": "r²SCAN", "starting_structure": "a calculated one from the Alexandria database"}, "ground_state": {"method": "r²SCAN", "program": "dft", "energy_above_hull_meV_per_atom": 16, "magnetic_order": "none"}, "notes_on_the_results": {"notes": ["At Hf1, Hf2, Zn1, Zn2 and Zn3, a coarser mesh of k-points may change the gradient by up to a quarter, or by 0.04 × 10²¹ V/m² where it is small."]}, "run_times": {"this_property": ["r²SCAN single point with electric field gradients (10 atoms, 2,352 k-points): 22 s on 16 vCPUs (AMD EPYC).", "r²SCAN single point with electric field gradients (10 atoms, 1,024 k-points): 43 s on 4 vCPUs (AMD EPYC).", "Together these used 8.7 vCPU-minutes."]}}